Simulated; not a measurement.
{"material": "amorphous SiO₂/largely crystalline HfO₂ with an oxide layer of 75% Zr and 25% Ti", "family": "dipole layers between amorphous silica and largely crystalline hafnia", "design": {"dopant": "Zr", "codopant": "Ti", "share": 25}, "added_cations_1e14_per_cm2": {"Ti": 1.81, "Zr": 5.44}, "method": "Learned potentials made this structure. NEP89 quenched the two films, and PET-MAD relaxed them, and then, with every mass set to 25 u, melted the middle of the stack at 5000 K, held it at 3200 K for 4.5 ps, cooled it to 1400 K in 9 ps and then to 100 K, and relaxed it. r²SCAN at 500 eV (PAW, Γ point, dipole correction) then relaxed it for up to 12 steps, towards 0.12 eV/Å. Atoms tagged 0 stayed where the potentials put them, and those tagged 2 moved as one body. The undoped stacks' and crystalline oxides' values were calculated beforehand in the DFT code, with the same PAW files. A threshold shift is the vacuum step of a blank, which is the same stack with a layer of HfO₂, less this stack's.", "check_against_measurements": "This method missed its check: for six elements, differences between mean shifts were 0.32 V off, where 0.25 was allowed and predicting no change gives 0.44. That supports a large change's direction, and not its size. The other quantities are unchecked. Measured with Ti alone, in other stacks: about +0.25 V for 1 nm of its oxide (Maeng et al., Applied Physics Letters 96, 082905, 2010). No measured shift was compared for Zr.", "limits": "There is no silicon channel, gate metal or fixed charge, and the layer was put at the interface by hand. The potentials have no explicit long-range electrostatics. PET-MAD's energies favour large dipoles more than r²SCAN's do, so it probably exaggerates differences between layers. The slab's free faces can set its gap. The melt's height is fixed by an assumed volume for each oxide, which the added thickness mostly repeats.", "note": "This is one small glass. Its step scatters from glass to glass by 0.6 to 1.2 V, depending on the layer, so only the mean of many is a prediction. A state's shares are as the DFT code divides it among the atoms, and another division would give other shares.", "zero_of_the_shifts": "The blank only adds HfO₂ to HfO₂, which should shift nothing, yet its vacuum step lies 0.26 ± 0.05 V from that of the stack with no layer, for an unknown cause. So the zero of these shifts is unsure by about that much, and those from the blank were mostly more negative than the measured ones. This layer's mean shift is negative from the blank and positive from the stack with no layer, so the calculation doesn't show which way it moves a threshold.", "threshold_shift_of_all_cells_V": {"mean": -0.047, "standard_error": 0.061, "cells": 127, "mean_from_the_stack_with_no_layer": 0.218}, "r2SCAN": {"vacuum_step_hafnia_less_silica_eV": -1.399, "slab_gap_eV": 3.042, "highest_filled_state_shares": {"O": 0.94, "Si": 0.0, "Hf": 0.06, "Zr": 0.0, "Ti": 0.0}, "lowest_empty_state_shares": {"O": 0.2, "Si": 0.0, "Hf": 0.03, "Zr": 0.02, "Ti": 0.76}, "threshold_shift_V": 0.06, "largest_force_left_eV_per_angstrom": 0.071, "dopants": {"Ti": {"effective_coordination_number": 4.77, "oxygen_bond_angstrom": 1.897, "share_of_its_oxygens_on_Si": 0.22, "share_of_its_oxygens_on_Hf": 0.67}, "Zr": {"effective_coordination_number": 5.24, "oxygen_bond_angstrom": 2.091, "share_of_its_oxygens_on_Si": 0.24, "share_of_its_oxygens_on_Hf": 0.66}}, "Si_O_Si_bridges": 42, "oxygens_on_one_Si": 12, "O_O_bonds": 0}, "structure_from_the_learned_potentials": {"cell_angstrom": [10.5, 10.5, 30.0], "elements": "O Si O O O O Si O O O Si O O O Si O O Si O Si O Si O O O Si O Si Si O Si Si O O O O Si O O O O O Si O O O O O Si Si Si Si O O O O O O O O Si O O Si Si Si O O Si O Si O Hf O O O Hf Hf Hf O O O Hf Hf O O O Hf Hf O O Hf O O O O Hf O O Hf Hf Hf O O O O O O Hf O Hf O O O O O Hf O Hf Hf O Hf O Hf O O O O O O Hf O Hf O O O O O Hf Hf O O O O Zr Zr O Ti O Ti Zr Zr O O O O O O O O O O Zr O Zr O O O", "tags": "101011110110010110111010100010111101110000100001001010100100000101101100222222211122122112121111122112221122211121212121212121212211221212111211111111111111111111111111", "positions_angstrom": [[7.088, 5.092, 12.516], [9.276, 6.598, 9.215], [1.484, 10.251, 10.902], [2.996, 5.014, 5.498], [6.042, 7.433, 11.952], [8.039, 0.519, 14.275], [8.849, 7.849, 14.361], [9.991, 0.448, 12.559], [1.563, 6.036, 7.229], [8.317, 6.328, 10.557], [0.994, 0.756, 12.099], [9.256, 2.443, 7.782], [2.486, 1.594, 9.222], [8.045, 10.42, 16.724], [8.118, 1.306, 7.671], [8.098, 2.858, 11.344], [7.469, 7.867, 15.229], [5.619, 5.34, 8.769], [3.692, 1.036, 11.39], [2.826, 0.349, 10.217], [5.004, 7.25, 14.411], [3.418, 9.474, 7.752], [3.149, 3.54, 10.475], [8.483, 7.932, 8.696], [5.664, 2.401, 10.81], [4.455, 5.193, 6.201], [5.246, 6.572, 5.838], [1.819, 4.564, 6.565], [7.683, 3.602, 12.757], [4.248, 5.209, 7.858], [4.157, 2.616, 11.388], [1.467, 3.548, 10.563], [3.672, 6.325, 12.345], [10.116, 8.425, 15.236], [0.328, 7.123, 9.161], [8.405, 2.592, 16.547], [7.133, 1.702, 10.675], [1.238, 4.762, 11.618], [0.644, 3.569, 9.069], [4.739, 2.2, 7.915], [10.146, 8.079, 6.787], [4.772, 8.794, 7.176], [8.491, 10.405, 12.802], [6.522, 4.073, 8.25], [7.016, 1.912, 6.637], [3.622, 9.763, 9.354], [6.17, 6.789, 8.296], [7.47, 0.37, 11.611], [5.922, 2.996, 7.159], [5.887, 7.631, 6.923], [6.849, 6.15, 11.31], [8.675, 8.676, 7.271], [3.965, 3.236, 12.886], [8.685, 10.321, 7.32], [1.022, 2.236, 11.458], [0.257, 4.085, 6.462], [2.465, 3.141, 7.086], [9.32, 6.376, 13.842], [2.119, 8.528, 7.605], [7.323, 1.287, 9.086], [10.026, 3.853, 7.916], [3.101, 0.407, 7.019], [5.366, 3.873, 5.899], [3.335, 10.169, 13.889], [0.922, 7.451, 7.668], [4.634, 7.5, 12.86], [3.895, 8.995, 12.904], [9.201, 5.213, 8.316], [9.704, 4.944, 14.557], [5.736, 5.401, 10.355], [3.167, 1.871, 7.767], [7.318, 8.254, 6.433], [9.675, 2.369, 22.973], [8.32, 9.373, 24.433], [3.07, 5.869, 24.443], [8.32, 5.868, 24.434], [9.688, 5.868, 22.966], [7.018, 4.116, 24.072], [9.688, 9.37, 22.964], [5.535, 9.155, 17.031], [3.474, 4.321, 15.053], [5.721, 1.61, 16.475], [1.773, 7.618, 24.073], [7.025, 7.619, 24.064], [9.674, 5.994, 20.748], [8.262, 0.633, 22.483], [5.87, 2.371, 24.501], [10.46, 2.467, 19.303], [8.297, 7.462, 20.404], [3.012, 4.111, 22.492], [1.334, 3.999, 18.69], [1.765, 0.621, 24.08], [6.799, 6.281, 20.263], [4.174, 9.52, 20.83], [1.479, 2.44, 20.726], [7.021, 6.067, 17.611], [2.74, 0.703, 20.384], [0.618, 2.369, 24.502], [5.541, 4.117, 22.688], [2.183, 0.596, 16.895], [2.719, 4.106, 20.374], [4.436, 5.869, 22.97], [0.292, 4.116, 22.69], [5.88, 5.874, 24.493], [1.362, 6.252, 17.172], [9.249, 2.222, 20.833], [3.024, 7.621, 22.488], [5.54, 0.623, 22.688], [4.423, 2.37, 22.979], [1.698, 9.238, 20.288], [1.404, 7.891, 15.825], [4.133, 5.739, 20.831], [5.881, 9.368, 24.494], [4.498, 7.615, 19.077], [5.55, 7.621, 22.676], [9.707, 7.669, 18.751], [7.018, 0.622, 24.072], [6.309, 1.001, 19.361], [4.435, 9.371, 22.972], [6.042, 6.369, 15.815], [3.061, 2.372, 24.461], [3.046, 7.61, 20.439], [8.262, 4.11, 22.484], [5.491, 5.651, 18.941], [0.628, 5.873, 24.497], [9.3, 4.175, 18.591], [3.069, 9.372, 24.444], [4.049, 2.344, 20.567], [0.292, 0.623, 22.689], [3.01, 0.633, 22.494], [5.011, 2.269, 18.322], [9.039, 5.129, 16.051], [1.767, 4.116, 24.079], [8.312, 2.371, 24.452], [1.461, 9.177, 17.513], [0.302, 7.62, 22.68], [3.913, 4.149, 18.709], [8.275, 7.621, 22.479], [8.042, 0.538, 20.363], [0.106, 5.785, 18.888], [9.441, 9.426, 20.831], [0.628, 9.366, 24.496], [1.335, 0.921, 18.791], [7.107, 9.15, 19.955], [6.335, 10.272, 15.681], [2.798, 4.676, 16.891], [3.815, 0.419, 18.573], [7.932, 4.246, 17.245], [2.021, 0.499, 13.352], [9.065, 1.086, 15.871], [0.137, 9.502, 19.022], [2.376, 5.127, 13.298], [4.608, 0.6, 14.386], [6.402, 3.739, 18.447], [8.577, 8.802, 13.039], [6.253, 4.408, 15.575], [6.551, 2.709, 13.502], [8.966, 3.736, 13.734], [4.394, 5.957, 17.037], [1.757, 6.098, 20.047], [2.1, 6.834, 14.406], [9.377, 0.675, 18.854], [5.366, 9.493, 19.011], [0.395, 1.082, 16.206], [5.037, 2.894, 14.724], [2.69, 9.641, 15.358], [3.201, 2.421, 16.917], [0.766, 4.587, 14.615]]}, "structure_after_r2SCAN": {"cell_angstrom": [10.5, 10.5, 30.0], "elements": "O Si O O O O Si O O O Si O O O Si O O Si O Si O Si O O O Si O Si Si O Si Si O O O O Si O O O O O Si O O O O O Si Si Si Si O O O O O O O O Si O O Si Si Si O O Si O Si O Hf O O O Hf Hf Hf O O O Hf Hf O O O Hf Hf O O Hf O O O O Hf O O Hf Hf Hf O O O O O O Hf O Hf O O O O O Hf O Hf Hf O Hf O Hf O O O O O O Hf O Hf O O O O O Hf Hf O O O O Zr Zr O Ti O Ti Zr Zr O O O O O O O O O O Zr O Zr O O O", "tags": "101011110110010110111010100010111101110000100001001010100100000101101100222222211122122112121111122112221122211121212121212121212211221212111211111111111111111111111111", "positions_angstrom": [[7.143, 5.182, 12.514], [9.276, 6.598, 9.215], [1.419, 10.297, 10.834], [2.996, 5.014, 5.498], [6.073, 7.528, 11.777], [7.87, 0.439, 14.088], [8.889, 7.836, 14.178], [9.907, 0.491, 12.468], [1.563, 6.036, 7.229], [8.351, 6.332, 10.554], [0.901, 0.814, 12.007], [9.256, 2.443, 7.782], [2.486, 1.594, 9.222], [7.79, 10.389, 16.486], [8.118, 1.306, 7.671], [8.101, 2.903, 11.327], [7.522, 7.725, 15.015], [5.619, 5.34, 8.769], [3.686, 1.047, 11.344], [2.804, 0.339, 10.195], [4.993, 7.58, 14.187], [3.418, 9.474, 7.752], [3.135, 3.567, 10.405], [8.483, 7.932, 8.696], [5.662, 2.44, 10.729], [4.455, 5.193, 6.201], [5.246, 6.572, 5.838], [1.819, 4.564, 6.565], [7.749, 3.685, 12.745], [4.248, 5.209, 7.858], [4.155, 2.62, 11.277], [1.458, 3.581, 10.516], [3.765, 6.378, 12.138], [10.084, 8.588, 15.002], [0.328, 7.123, 9.161], [8.176, 2.645, 16.277], [7.131, 1.749, 10.646], [1.221, 4.835, 11.514], [0.644, 3.569, 9.069], [4.739, 2.2, 7.915], [10.146, 8.079, 6.787], [4.772, 8.794, 7.176], [8.434, 10.355, 12.656], [6.522, 4.073, 8.25], [7.016, 1.912, 6.637], [3.622, 9.763, 9.354], [6.17, 6.789, 8.296], [7.417, 0.368, 11.5], [5.922, 2.996, 7.159], [5.887, 7.631, 6.923], [6.872, 6.185, 11.265], [8.675, 8.676, 7.271], [3.988, 3.247, 12.753], [8.685, 10.321, 7.32], [0.966, 2.303, 11.414], [0.257, 4.085, 6.462], [2.465, 3.141, 7.086], [9.533, 6.379, 13.804], [2.119, 8.528, 7.605], [7.323, 1.287, 9.086], [10.026, 3.853, 7.916], [3.101, 0.407, 7.019], [5.366, 3.873, 5.899], [3.297, 10.226, 13.608], [0.922, 7.451, 7.668], [4.636, 7.642, 12.62], [3.771, 9.068, 12.551], [9.201, 5.213, 8.316], [9.822, 4.974, 14.609], [5.768, 5.378, 10.352], [3.167, 1.871, 7.767], [7.318, 8.254, 6.433], [9.292, 2.4, 22.482], [7.937, 9.404, 23.942], [2.686, 5.9, 23.952], [7.937, 5.9, 23.944], [9.305, 5.899, 22.475], [6.635, 4.148, 23.581], [9.305, 9.401, 22.474], [5.386, 9.012, 16.648], [3.569, 4.502, 14.758], [5.528, 1.622, 16.201], [1.39, 7.65, 23.582], [6.642, 7.651, 23.574], [9.305, 6.049, 20.22], [7.878, 0.664, 21.992], [5.487, 2.402, 24.01], [10.119, 2.517, 18.858], [7.935, 7.472, 19.895], [2.629, 4.142, 22.001], [0.97, 4.038, 18.14], [1.382, 0.652, 23.589], [6.37, 6.365, 19.976], [3.798, 9.564, 20.361], [1.126, 2.513, 20.268], [6.857, 6.164, 17.419], [2.386, 0.732, 19.922], [0.234, 2.4, 24.012], [5.158, 4.148, 22.197], [1.982, 0.682, 16.498], [2.299, 4.194, 19.89], [4.052, 5.9, 22.48], [-0.091, 4.148, 22.199], [5.497, 5.905, 24.002], [1.234, 6.404, 16.824], [8.904, 2.22, 20.38], [2.641, 7.652, 21.998], [5.156, 0.654, 22.198], [4.04, 2.402, 22.489], [1.316, 9.298, 19.856], [1.371, 7.997, 15.524], [3.734, 5.776, 20.363], [5.498, 9.399, 24.004], [4.107, 7.665, 18.67], [5.167, 7.652, 22.186], [9.403, 7.73, 18.234], [6.635, 0.653, 23.581], [5.973, 1.035, 18.99], [4.052, 9.402, 22.482], [5.907, 6.569, 15.634], [2.678, 2.403, 23.97], [2.601, 7.648, 19.958], [7.879, 4.141, 21.993], [5.12, 5.701, 18.619], [0.245, 5.904, 24.006], [8.899, 4.156, 18.373], [2.686, 9.403, 23.954], [3.705, 2.361, 20.078], [-0.092, 0.655, 22.198], [2.627, 0.664, 22.003], [4.683, 2.322, 18.031], [9.187, 5.202, 16.116], [1.384, 4.147, 23.588], [7.929, 2.402, 23.961], [1.312, 9.256, 17.167], [-0.081, 7.651, 22.189], [3.56, 4.195, 18.294], [7.892, 7.652, 21.988], [7.732, 0.56, 19.892], [-0.302, 5.79, 18.286], [9.096, 9.449, 20.332], [0.244, 9.398, 24.005], [1.055, 1.0, 18.335], [6.776, 9.184, 19.465], [6.121, 10.301, 15.394], [2.498, 4.753, 16.438], [3.521, 0.451, 18.106], [7.59, 4.297, 16.961], [1.951, 0.594, 13.236], [8.829, 1.095, 15.685], [-0.195, 9.534, 18.522], [2.452, 5.243, 13.08], [4.586, 0.628, 14.055], [6.073, 3.804, 18.095], [8.583, 8.746, 12.827], [6.281, 4.59, 15.396], [6.614, 2.786, 13.472], [9.054, 3.817, 13.72], [4.207, 6.037, 16.711], [1.352, 6.111, 19.561], [2.042, 6.903, 14.086], [9.094, 0.739, 18.381], [5.027, 9.493, 18.599], [0.154, 1.091, 15.837], [4.998, 2.98, 14.557], [2.694, 9.672, 15.083], [3.015, 2.483, 16.44], [0.905, 4.571, 14.726]]}, "run_times": ["melt and quench of 2 cells with the learned potential PET-MAD, 64 runs (168 atoms): 2,771 to 4,837 s each on 4 vCPUs (AMD EPYC, Intel Xeon).", "r²SCAN relaxation, 128 runs (168 atoms): 106 to 725 s each on 16 vCPUs (AMD EPYC, Intel Xeon).", "HSE06 single point, 4 runs (168 atoms): 511 to 561 s each on 16 vCPUs (AMD EPYC)."]}